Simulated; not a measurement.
{"formula": "V2Co3Rh3", "space_group": "Pmmm", "property": "Bader charges", "method": {"name": "r²SCAN, with Bader's analysis of the density", "program": "our DFT code", "known_error": "In our tests on over 100 crystals, our DFT code's and VASP's mean charges of an element differed by 0.01 e in the median, and by about 0.3 e at most, in perchlorates, where our DFT code's match a calculation with all the electrons."}, "notes": ["Sites are numbered by element in the order of the structure's list, and are given only where an element's atoms differ by 0.05 e or more.", "A Bader charge is not an oxidation state: in a salt it's usually smaller, and in an alloy it also counts how the atoms share the space.", "Our own script averages the atoms' charges, and gives any maximum of the density on a bond between two like atoms of a non-metal or metalloid to those atoms.", "Electrons between the atoms, as in an electride, count as an atom's unless the density has a maximum there.", "The remaining notes are on the crystal's structure and ground state.", "r²SCAN puts the magnetic metals Cr, Fe and Co too low in energy beside many of their compounds, so one that has been made can seem unstable, most of all where that element is among its competing phases.", "r²SCAN can give a metal moments that are too large, or that the real one lacks, and can choose the wrong order."], "structure": {"cell": {"a": 3.598, "b": 3.683, "c": 7.537}, "sites": [["V", "2q", 0, 0, 0.2453], ["Co", "1b", 0.5, 0, 0], ["Co", "1e", 0, 0.5, 0], ["Co", "1g", 0, 0.5, 0.5], ["Rh", "1d", 0.5, 0, 0.5], ["Rh", "2t", 0.5, 0.5, 0.2415]], "relaxed_in": "r²SCAN", "starting_structure": "a calculated one from the Alexandria database"}, "values": {"mean_charges_e": {"V": 1.19, "Co": -0.05, "Rh": -0.74}, "charges_of_unlike_sites_e": {"Co1": -0.16, "Co2": -0.1, "Co3": 0.09, "Rh1": -0.66, "Rh2": -0.78}, "mean_basin_volumes_Å3": {"V": 9.2, "Co": 11.4, "Rh": 15.7}}, "ground_state": {"method": "r²SCAN", "program": "our DFT code", "energy_above_hull_meV_per_atom": 38, "magnetic_order": "ferrimagnetic"}, "run_times": {"this_property": ["Our DFT code, r²SCAN single point with Bader charges (8 atoms, 900 k-points, spin-polarised): 67 s on 16 vCPUs (AMD EPYC)."]}}